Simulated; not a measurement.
{"formula": "BaCaGeS4", "space_group": "P2_1/m", "property": "Seebeck coefficient against doping and temperature", "of": {"carriers": "holes"}, "method": {"name": "Boltzmann equation at a constant relaxation time, on HSE06's bands with spin–orbit coupling, as our own script fitted them to its levels and r²SCAN's", "program": "The DFT code and BoltzTraP2 26.3.1", "known_error": "In our only tests with gaps over 1 eV in r²SCAN, on three oxides and TiCoSb, whose gaps reach 2.2 eV, it fell short of all 14 measured coefficients, typically by a third."}, "notes": ["BoltzTraP2 interpolated the bands from 366 k-points that symmetry leaves distinct, and misses further points near the edges by about 1 meV.", "Each mass is that of one parabolic band with as many holes and the same conductivity or Seebeck coefficient.", "While one sign of carrier conducts, the coefficient depends on how the relaxation time changes with energy, and not on its length. The second set of values has scattering in proportion to the density of states, which in doped crystals missed measurements by more, nearly always falling short, and sometimes had the wrong sign.", "The highest power factor is sought among the dopings of 10¹⁷ to 10²¹ per cm³ that give the coefficient the carriers' own sign, and leave the Fermi level within 0.5 eV of the gap.", "Doping only moves the Fermi level in the static crystal's bands, which is crude at 10²¹ per cm³. Phonon drag and polarons are left out, and whether the crystal can be so doped or so heated isn't calculated.", "The remaining notes are on the crystal's structure and ground state.", "The gap in r²SCAN+rVV10 is typically 20 to 30% too narrow, by our tests."], "caution": "Some of these results are doubtful; see the notes after them.", "structure": {"cell": {"a": 6.6, "b": 6.697, "c": 8.36, "beta": 107.79}, "sites": [["Ba", "2e", 0.2382, 0.25, 0.4342], ["Ca", "2e", 0.27, 0.25, 0.9452], ["Ge", "2e", 0.7217, 0.25, 0.8179], ["S", "2e", 0.9109, 0.25, 0.64], ["S", "2e", 0.9233, 0.25, 0.0789], ["S", "4f", 0.5004, 0.0051, 0.2319]], "relaxed_in": "r²SCAN+rVV10", "starting_structure": "a calculated one, made by putting other elements into a structure from the Materials Project or the Crystallography Open Database and relaxing it with the learned potential PET-OMat"}, "values": {"net_doping_per_cm3": [1e+18, 1e+19, 1e+20, 1e+21], "seebeck_coefficient_microvolt_per_K": {"300 K": [555, 359, 182, 42], "600 K": [650, 452, 258, 79], "900 K": [694, 496, 299, 113]}, "seebeck_coefficient_with_scattering_by_density_of_states_microvolt_per_K": {"300 K": [472, 278, 109, 51], "600 K": [591, 394, 208, 72], "900 K": [652, 454, 262, 89]}, "seebeck_coefficient_by_axis_microvolt_per_K": {"best conducting": {"300 K": [560, 364, 187, 45], "600 K": [656, 458, 264, 82], "900 K": [698, 500, 303, 114]}, "second": {"300 K": [530, 334, 150, -17], "600 K": [602, 404, 208, 27], "900 K": [648, 449, 253, 89]}, "third": {"300 K": [509, 312, 129, -15], "600 K": [586, 388, 193, 14], "900 K": [633, 435, 239, 76]}}, "conductivity_over_relaxation_time_1e18_per_ohm_m_s": {"300 K": [0.032, 0.32, 3.0, 21], "600 K": [0.026, 0.26, 2.5, 20], "900 K": [0.022, 0.22, 2.2, 18]}, "conductivity_over_relaxation_time_by_axis_1e18_per_ohm_m_s": {"best conducting": {"300 K": [0.083, 0.82, 7.8, 60], "600 K": [0.07, 0.69, 6.8, 56], "900 K": [0.062, 0.61, 6.0, 52]}, "second": {"300 K": [0.0089, 0.087, 0.75, 2.3], "600 K": [0.0053, 0.052, 0.47, 2.0], "900 K": [0.0036, 0.036, 0.34, 1.9]}, "third": {"300 K": [0.0049, 0.048, 0.37, 0.91], "600 K": [0.0025, 0.025, 0.21, 0.78], "900 K": [0.0016, 0.016, 0.14, 0.72]}}, "fermi_level_below_the_valence_band_top_eV": {"300 K": [-0.1, -0.04, 0.03, 0.18], "600 K": [-0.26, -0.14, -0.02, 0.17], "900 K": [-0.45, -0.27, -0.09, 0.16]}, "conductivity_mass_in_electron_masses": {"300 K": [0.88, 0.88, 0.95, 1.3], "600 K": [1.1, 1.1, 1.1, 1.4], "900 K": [1.3, 1.3, 1.3, 1.6]}, "seebeck_mass_in_electron_masses": {"300 K": [1.6, 1.6, 1.8, 1.4], "600 K": [1.7, 1.7, 1.7, 1.4], "900 K": [1.6, 1.6, 1.6, 1.4]}, "highest_power_factor_over_relaxation_time_1e10_W_per_m_K2_s": {"300 K": 11, "600 K": 20, "900 K": 28}, "doping_at_that_power_factor_per_cm3": {"300 K": 2e+20, "600 K": 3e+20, "900 K": 4e+20}, "seebeck_coefficient_at_that_power_factor_microvolt_per_K": {"300 K": 134, "600 K": 172, "900 K": 178}, "gap_of_these_bands_eV": 3.43}, "ground_state": {"method": "r²SCAN+rVV10", "program": "dft", "energy_above_hull_meV_per_atom": 11, "magnetic_order": "none"}, "notes_on_the_results": {"notes": ["The bands are r²SCAN's, corrected by a fit to HSE06's own levels at 36 k-points. Near the edges the fit misses a point that is left out of it by about 2 meV, on average.", "The bands have a gap of 3.43 eV, against a gap of 2.83 eV in r²SCAN with spin–orbit coupling.", "Within 0.3 eV of their top, the valence bands have maxima at Γ (one valley).", "The values without an axis are for grains of all orientations side by side. In so low a symmetry the axes are the conductivity's principal ones, which are found anew at each doping and temperature. It can conduct under 5% as well along the second and along the third as it does at best, so the coefficient there is of little use."]}, "run_times": {"this_property": ["r²SCAN single point (14 atoms, 24 k-points): 12 s on 4 vCPUs (AMD EPYC).", "r²SCAN single point (14 atoms, 120 k-points): 11 s on 16 vCPUs (AMD EPYC).", "r²SCAN single point with band energies (14 atoms, 24 k-points, bands at 87 k-points): 19 s on 16 vCPUs (AMD EPYC).", "r²SCAN single point with band energies, 2 runs (14 atoms, 24 k-points): 15 s (bands at 11 k-points) and 23 s (bands at 38 k-points) on 4 vCPUs (AMD EPYC).", "r²SCAN+SOC single point with band energies, 7 runs (14 atoms, 24 k-points): from 9 s (bands at 6 k-points) to 55 s (bands at 112 k-points) on 16 vCPUs (AMD EPYC), summing to 3.8 min.", "Gaussian-process model of a hybrid's correction to the bands, 3 runs: 2 to 3 s each on 4 vCPUs (AMD EPYC), summing to 7 s.", "HSE06+SOC single point with band energies, 2 runs (14 atoms, 12 k-points, light settings): 1.9 min (bands at 18 k-points) and 2.0 min (bands at 12 k-points) on 16 vCPUs.", "BoltzTraP2, band interpolation and Boltzmann transport (14 atoms, 12 bands, 366 irreducible k-points): 5 s on 4 vCPUs (AMD EPYC).", "BoltzTraP2, band interpolation and search for valleys (14 atoms, 12 bands, 366 irreducible k-points): 2 s on 4 vCPUs (AMD EPYC).", "Together these used 2.3 vCPU-hours."]}}